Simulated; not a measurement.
{"formula": "Ti2W", "space_group": "I4/mmm", "property": "optical response and colour of a metal", "method": {"name": "r²SCAN", "program": "dft", "known_error": "In our tests on 21 metals, its reflectance near 633 nm missed the measured one by 4 percentage points in the median, but by 19 to 28 in copper, TiN and AuAl₂, and in an earlier test by 38 in VN."}, "notes": ["The spectrum is that of independent particles, without local fields or spin–orbit coupling. The free electrons' damping isn't calculated, but taken as 0.1 eV. The transitions between bands are smeared by 0.1 eV, and their lifetimes, which would smooth peaks and dips, are left out.", "A reflectance is a flat surface's at normal incidence, and the colour is that of its mirror reflection in daylight. They and ε are means over polarisations. The film is free-standing and has that mean ε, and the sunlight is AM1.5G. The sphere is far smaller than the wavelength, and a value for a range is a mean over photon energy.", "These are the figures of the magnetic order that is given, and can change much with that order. The plasma energy and colour can be far off if the moments are false.", "The lowest plasmon is taken as the first energy at which ε₁ rises through zero with an ε₂ under 2, or under 5 if that zero is sharp. The strongest peak of energy loss can lie far higher. Over 8 eV ε₁ often grazes zero, so the plasmon can be many eV wide, and another zero could have counted. Its energy hasn't been tested against measurement."], "caution": "The crystal's structure or ground state is in some doubt; see the notes after the results.", "structure": {"cell": {"a": 3.219, "c": 9.639}, "sites": [["Ti", "4e", 0, 0, 0.3472], ["W", "2a", 0, 0, 0]], "relaxed_in": "r²SCAN", "starting_structure": "a calculated one from the Open Quantum Materials Database"}, "values": {"unscreened_plasma_energy_of_free_electrons_eV": 4.93, "least_unscreened_plasma_energy_over_polarisations_eV": 3.58, "polarisation_of_plasmon_and_onset": "across c", "lowest_plasmon_eV": 20.76, "interband_onset_eV": null, "reflectance_percent": {"450 nm": 51, "550 nm": 50, "633 nm": 56, "650 nm": 57}, "permittivity_at_633_nm": {"ε1": -1.8, "ε2": 22}, "interband_ε2": {"0.5 eV": 42, "0.75 eV": 40, "1 eV": 33, "1.25 eV": 31, "1.5 eV": 27, "2 eV": 20, "3 eV": 17, "5 eV": 14}, "plasmonic_quality_−ε1/ε2_at_633_nm": 0.08, "colour_CIELAB": {"L*": 77, "a*": 3, "b*": 1, "C*": 3}, "sunlight_absorbed_by_an_opaque_piece_percent": 42, "daylight_through_a_10_nm_film_percent": 23, "width_of_hyperbolic_range_eV": 0.0, "absorption_of_a_small_sphere_in_water_um2_per_um3": {"400 to 700 nm": 13, "700 to 1350 nm": 4.8}, "mean_interband_ε2_from_800_to_2500_nm": 34}, "ground_state": {"method": "r²SCAN", "program": "dft", "energy_above_hull_meV_per_atom": 97, "magnetic_order": "ferromagnetic"}, "notes_on_the_results": {"notes": ["The free electrons' plasma energy is 4.93 eV (5.5 across c and 3.6 along c). The plasmon is given for light polarised across c, where the crystal conducts best. That polarisation's ε₁ first rises through zero at 1.56 eV, but with an ε₂ of 22 that is too damped to count as a plasmon. The lowest zero that is sharp, or has little loss, is the plasmon at 20.76 eV.", "Up to 8 eV, the mean ε₂ of the transitions between bands has a local peak of 23 at 4.4 eV. For light polarised across c, the ε₂ of the transitions between bands is already over 1 at 0.3 eV, the lowest energy that is looked at, so no onset is given. A clear window, in which it stays under 1 just above the plasmon, is looked for only where the plasmon lies under 5 eV.", "At 633 nm, depending on the polarisation, it reflects 54% across c and 61% along c, a contrast of 7 points.", "The absorption of a small sphere of it in water has no strong, clear peak between 0.5 and 5 eV, but rises to 32 μm² per μm³ by 5 eV. The sphere's plasmon needs ε₁ near −3.5 and a small ε₂.", "From 0.90 eV to 1.55 eV, ε₁ is negative for one polarisation and positive for another, and that is the widest of several such stretches. But to count as hyperbolic it has to be larger in size than ε₂ in both, and no such range is 0.05 eV wide. Within that stretch it comes nearest at 1.16 eV, where ε is −9.8 + 32i across c and 14 + 37i along c.", "The remaining notes are on the crystal's structure and ground state.", "Another structure of this formula, one from Alexandria in space group P-3m1, lies 51 meV per atom below the crystal.", "DFT often gives a metal weak moments that the real one lacks, so this one's may not be real."]}, "run_times": {"this_property": ["r²SCAN single point with independent-particle optics (3 atoms, 4,500 k-points, 2,250-point k-mesh for the optics, 52 bands, k·p interpolation between the k-points, spin-polarised): 77 s on 4 vCPUs (Intel Xeon)."]}}